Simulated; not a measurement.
{"formula": "Rb2Ni3Se4", "space_group": "Fmmm", "property": "relaxed structure and formation energy", "method": {"name": "r²SCAN+rVV10", "program": "dft"}, "notes": ["A learned potential took the relaxation's first steps, and DFT finished it. No distortion of lower symmetry was looked for, except any that an order of spins or orbitals brings, so the crystal may be unstable against one.", "The hull is built from a list of measured and predicted phases of these elements, in the same method. Most of those were relaxed by a learned potential and then loosely by DFT, which in a few left the potential's cell as it was.", "In our tests the cohesive energies of 22 transition metals missed by 0.4 eV per atom on average, and a compound carries its elements' errors in proportion.", "A label such as Ni1 counts that element's sites, in the structure's order.", "The formation energy is relative to bcc Rb, ferromagnetic fcc Ni and trigonal Se."], "caution": "Some of these results are doubtful; see the notes after them.", "values": {"formation_energy_eV_per_atom": -0.749, "energy_above_hull_meV_per_atom": 0, "cohesive_energy_eV_per_atom": 3.77, "band_gap_eV": 0.66, "gap_is_direct": false, "least_direct_gap_eV": 0.87, "density_g_per_cm3": 5.1, "volume_Å3_per_atom": 23.99, "magnetic_order": "none", "dimensions_of_bonding": 3, "is_polar": false, "nearest_neighbours_Å": {"Ni–Se": 2.32, "Rb–Se": 3.51}, "neighbours": {"Rb": "8 Se (2 at 3.51, 4 at 3.55 and 2 at 3.62 Å)", "Ni1": "4 Se at 2.32 Å [NiSe₄ square, angles 83 to 97°]", "Ni2": "4 Se at 2.32 Å [NiSe₄ square, angles 82 to 98°]", "Se": "3 Ni at 2.32 Å and 4 Rb (1 at 3.51, 2 at 3.55 and 1 at 3.62 Å)"}, "shortest_distances_of_other_pairs_Å": {"Ni–Ni": 3.01, "Rb–Ni": 3.68, "Rb–Rb": 4.0}, "lowest_mixture_of_other_formulas": [{"formula": "RbNi3Se3", "space_group": "P6_3/m", "share_of_atoms": 0.389, "formation_energy_eV_per_atom": -0.575, "structure_is_from": "Alexandria"}, {"formula": "RbNi2Se3", "space_group": "R-3m", "share_of_atoms": 0.333, "formation_energy_eV_per_atom": -0.639, "structure_is_by_analogy": true}, {"formula": "Rb2NiSe2", "space_group": "Immm", "share_of_atoms": 0.278, "formation_energy_eV_per_atom": -0.953, "structure_is_by_analogy": true}], "energy_above_that_mixture_meV_per_atom": -47}, "structure": {"cell": {"a": 6.081, "b": 10.407, "c": 13.645}, "sites": [["Rb", "8i", 0, 0, 0.3452], ["Ni", "4a", 0, 0, 0], ["Ni", "8e", 0.25, 0.25, 0], ["Se", "16m", 0, 0.1672, 0.1122]], "relaxed_in": "r²SCAN+rVV10", "before_relaxation": {"source": "a calculated one from the Open Quantum Materials Database", "space_group": "Fmmm", "cell": {"a": 6.175, "b": 10.507, "c": 14.183}, "sites": [["Rb", "8i", 0, 0, 0.3478], ["Ni", "4a", 0, 0, 0], ["Ni", "8e", 0.25, 0.25, 0], ["Se", "16m", 0, 0.1677, 0.1082]]}}, "notes_on_the_results": {"notes": ["With a gap as narrow as this crystal's, r²SCAN+rVV10 can put the wrong valley lowest, as it does in Ge.", "Through its 4 Se, each Ni shares edges with 4 Ni. That count leaves out Rb.", "Another structure of this formula, one from the Materials Project in space group Fddd, is level with the crystal, and has nearly the same volume.", "No lower state came from starting with parallel spins.", "The band gap is indirect, from a point near k = (0.67, 0, 0) to a point near k = (0.43, 0, 0.99). The least direct gap lies at a point near k = (0.53, 0, 0.99). Here k is in the reciprocal axes of the conventional cell.", "At its size, the gap in r²SCAN+rVV10 is typically 20 to 40% too narrow, by our tests, and can be under half the real one."], "on_the_method": {"known_error": "On compounds with a large volume per atom in our tests, it missed measured formation enthalpies by 0.06 eV per atom and volumes by 1.7% on average. Its competing phases and elements may have used any of our builds. Put on one zero, their energies agreed within 0.13 meV per atom in nine of ten, but about one magnetic run in fifty ended in another state."}}, "run_times": {"relaxation_and_ground_state": ["The learned potential PET-OMat, first guess at the structure, which DFT may not use (9 atoms): 10 s on 4 vCPUs (AMD EPYC).", "r²SCAN+rVV10 single point, 5 runs (9 atoms): from 9 s (63 k-points, light settings) to 22 s (6×6×6 k-mesh) on 4 vCPUs (Intel Xeon), summing to 84 s.", "r²SCAN+rVV10 relaxation (9 atoms, 84 k-points, 6 steps): 13 s on 16 vCPUs (Intel Xeon).", "r²SCAN+rVV10 single point with band energies (9 atoms, 5×5×5 k-mesh, bands at 122 k-points): 13 s on 16 vCPUs (Intel Xeon).", "r²SCAN+rVV10 single point with band energies, 2 runs (9 atoms, 5×5×5 k-mesh): 16 s (bands at 45 k-points) and 36 s (bands at 43 k-points) on 4 vCPUs (Intel Xeon).", "Together these used 17 vCPU-minutes."]}}